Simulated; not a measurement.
{"formula": "RbLaCuO3", "space_group": "C2/m", "property": "relaxed structure and formation energy", "method": {"name": "r²SCAN", "program": "dft", "known_error": "On oxides and halides in our tests, it missed measured formation enthalpies by 0.07 eV per atom and volumes by 1% on average. Its competing phases and elements may have used any of our builds. Put on one zero, their energies agreed within 0.13 meV per atom in nine of ten, but about one magnetic run in fifty ended in another state."}, "notes": ["A learned potential took the relaxation's first steps, and DFT finished it. No distortion of lower symmetry was looked for, except any that an order of spins or orbitals brings, so the crystal may be unstable against one.", "The hull is built from a list of measured and predicted phases of these elements, in the same method. Most of those were relaxed by a learned potential and then loosely by DFT, which in a few left the potential's cell as it was.", "In our tests the cohesive energies of 22 transition metals missed by 0.4 eV per atom on average, and a compound carries its elements' errors in proportion.", "A label such as O1 counts that element's sites, in the structure's order.", "The formation energy is relative to bcc Rb, double hcp La, fcc Cu and O₂ molecules.", "Our list of phases has no other structure of this formula, so none was compared.", "r²SCAN binds monovalent Cu in oxides too weakly against divalent Cu and the metal, by about 0.1 eV for each Cu atom in our test against measurement. So it makes Cu₂O unstable against CuO and Cu, though the real one is stable.", "Its gap is called direct or indirect in the zone of the magnetic cell, which is twice as large as the crystal's primitive cell and folds its bands.", "r²SCAN can choose the wrong magnetic order, or give one to a crystal that really has none."], "caution": "Some of these results are doubtful; see the notes after them.", "values": {"formation_energy_eV_per_atom": -2.188, "energy_above_hull_meV_per_atom": 0, "cohesive_energy_eV_per_atom": 5.04, "band_gap_eV": 1.15, "gap_is_direct": false, "least_direct_gap_eV": 1.19, "density_g_per_cm3": 5.69, "volume_Å3_per_atom": 16.32, "magnetic_order": "antiferromagnetic", "kind_of_order_is_decided_in_this_method": true, "net_moment_μB_per_formula_unit": 0.0, "dimensions_of_bonding": 3, "is_polar": false, "nearest_neighbours_Å": {"Cu–O": 1.92, "La–O": 2.44, "Rb–O": 2.86}, "neighbours": {"Rb": "7 O at 2.86 to 3.05 Å", "La": "7 O at 2.44 to 2.58 Å", "Cu": "4 O (1 at 1.92, 1 at 1.95 and 2 at 1.98 Å) [CuO₄ square]", "O1": "2 Cu at 1.98 Å (175° apart), 2 La at 2.44 and 2.49 Å and 2 Rb at 2.88 and 2.99 Å", "O2": "1 Cu at 1.95 Å, 3 La (1 at 2.44 and 2 at 2.58 Å) and 2 Rb at 3.05 Å", "O3": "1 Cu at 1.92 Å, 2 La at 2.47 Å and 3 Rb (1 at 2.86 and 2 at 3.02 Å)"}, "shortest_distances_of_other_pairs_Å": {"La–Cu": 3.18, "Cu–Cu": 3.23, "Rb–Cu": 3.44, "Rb–Rb": 3.59, "Rb–La": 3.75, "La–La": 3.78}, "lowest_mixture_of_other_formulas": [{"formula": "Rb4Cu3O6", "space_group": "C2/m", "share_of_atoms": 0.361, "formation_energy_eV_per_atom": -1.178, "structure_is_by_analogy": true}, {"formula": "La4CuO7", "space_group": "C2/m", "share_of_atoms": 0.333, "formation_energy_eV_per_atom": -3.217, "structure_is_from": "Alexandria"}, {"formula": "RbCuO", "space_group": "I4/mmm", "share_of_atoms": 0.167, "formation_energy_eV_per_atom": -1.06, "structure_is_from": "the Materials Project"}, {"formula": "La2O3", "space_group": "P-3m1", "share_of_atoms": 0.139, "formation_energy_eV_per_atom": -3.683, "structure_is_from": "the Materials Project"}], "energy_above_that_mixture_meV_per_atom": -2}, "structure": {"cell": {"a": 13.297, "b": 3.963, "c": 7.709, "beta": 105.34}, "sites": [["Rb", "4i", 0.14, 0, 0.0623], ["La", "4i", 0.15, 0, 0.5805], ["Cu", "4i", 0.4912, 0, 0.7051], ["O", "4i", 0.0084, 0, 0.305], ["O", "4i", 0.3392, 0, 0.6287], ["O", "4i", 0.3591, 0, 0.2327]], "relaxed_in": "r²SCAN", "before_relaxation": {"source": "a calculated one from the Alexandria database", "space_group": "C2/m", "cell": {"a": 13.299, "b": 4.015, "c": 7.786, "beta": 105.17}, "sites": [["Rb", "4i", 0.1403, 0, 0.0626], ["La", "4i", 0.1495, 0, 0.579], ["Cu", "4i", 0.4909, 0, 0.7019], ["O", "4i", 0.0083, 0, 0.3058], ["O", "4i", 0.3382, 0, 0.6276], ["O", "4i", 0.3587, 0, 0.236]]}}, "notes_on_the_results": {"notes": ["Through its 7 O, La shares edges with 5 La and 4 Cu, and a corner with 1 Cu. Through its 4 O, Cu shares edges with 4 La, and corners with 1 La and 2 Cu (Cu–O–Cu 175°). That count leaves out Rb.", "The relaxed crystal is itself among the listed phases, one from Alexandria.", "Without a U, the gap in r²SCAN of a compound with moments on an open d shell can be several times too narrow."]}, "run_times": {"relaxation_and_ground_state": ["The learned potential PET-MAD, first guess at the structure, which DFT may not use (12 atoms): 11 s on 4 vCPUs (Intel Xeon).", "r²SCAN single point, 6 runs (12 atoms): from 13 s (60 k-points, spin-polarised) to 17 s (192 k-points, light settings) on 4 vCPUs (Intel Xeon), summing to 93 s.", "r²SCAN single point, 14 runs: from 11 s (12 atoms, 144 k-points, spin-polarised, light settings) to 34 s (24 atoms, 96 k-points, spin-polarised, light settings) on 16 vCPUs (Intel Xeon), summing to 5.4 min.", "r²SCAN relaxation, 4 runs: from 9 s (12 atoms, 200 k-points, 5 steps) to 22 s (12 atoms, 200 k-points, spin-polarised, 6 steps) on 16 vCPUs (Intel Xeon), summing to 62 s.", "r²SCAN single point with band energies, 2 runs (24 atoms, 120 k-points, spin-polarised): 57 s (bands at 47 k-points) and 93 s (bands at 126 k-points) on 16 vCPUs (Intel Xeon).", "Together these used 2.5 vCPU-hours."]}}